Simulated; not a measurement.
{"material": "Fm-3m CoSi₂(110) on Pm-3m NiAl(110)", "family": "joints between two conductors", "design": {"substrate": "NiAl", "film": "CoSi2", "fit": 1}, "method": "One abrupt interface between two stoichiometric slabs in vacuum, at 0 K, with the film strained to the substrate. Indices are on the axes of each space group's standard setting. Each crystal was relaxed beforehand in r²SCAN+rVV10 in VASP. The learned potential PET-MAD ranked its faces and endings, and with D3 chose the arrangement, and but for magnetic metals and some other magnets set the film's thinning and inner displacements and each slab's far face, which DFT holds as they are. r²SCAN+rVV10 in our DFT code (PAW, 480 eV, dipole correction) relaxed up to 6 Å on each side of the interface, and the same atoms of each slab alone, for up to three pairs of endings. The values are those of the pair with the highest work of separation less the cost of its two cuts, which is the potential's less what the bare slabs gain in DFT.", "check_against_measurements": {"summary": "The works were compared with published values for 30 pairs. The 6 pairs of solid elements, whose values rest on estimated surface energies, were 0.27 J/m² off (root mean square), but the 24 of a metal on a carbide, nitride or boride, mostly measured as liquid drops and then raised by 28% (the median by which the solid metals' calculated surface energies exceed their liquids' measured surface tensions), were 1.3 J/m² too high on average, and their differences hardly beat predicting none (1.15 against 1.26 J/m²). The work functions of 41 faces, nearly all of elements, were 0.31 eV off, and 0.11 eV too low on average. Works between other compounds, and the distance, are unchecked. About a fifth of the library was added after this comparison: most of its magnets, ordered alloys and semimetals, every crystal of over 24 atoms, and those with Pr, Nd or a noble gas.", "properties": {"work of separation": {"bar": "missed, with an error in a change of 1.18 J/m², against a bar of 0.45 and 1.44 for predicting no change", "least_change_taken_as_resolved": "1.45 J/m²"}, "contact potential": {"bar": "missed, with an error in a change of 0.41 eV, against a bar of 0.30 and 0.82 for predicting no change", "least_change_taken_as_resolved": "0.45 eV"}}}, "warnings": ["Nothing tests how far the two crystals would react in time, or whether this interface could be grown. Other faces, endings or oxygen contents can give very different values."], "substrate": {"formula": "NiAl", "space_group": "Pm-3m", "lattice_lengths_A": [2.857, 2.857, 2.857], "face": "(110)", "cells_in_the_ending": 1, "outer_planes_before_relaxing": "NiAl, NiAl at 2.0 Å", "on_the_relaxed_bare_face": "each element's outermost atom lies at a depth of 0.0 Å for Al and 0.2 Å for Ni", "bare_work_function_eV": 4.9}, "film": {"formula": "CoSi2", "space_group": "Fm-3m", "lattice_lengths_A": [5.308, 5.308, 5.308], "face": "(110)", "cells_in_the_ending": 1, "outer_planes_before_relaxing": "CoSi₂, CoSi₂ at 1.9 Å", "on_the_relaxed_bare_face": "each element's outermost atom lies at a depth of 0.0 Å for Co and 0.1 Å for Si", "note": "The lattice lengths are the unstrained crystal's, and the bare levels the strained film's.", "bare_work_function_eV": 4.97}, "fit": "6 cells of CoSi₂(110) on 11 of NiAl(110), with [1-1-1] along [1-13], in 127.0 Å² and 258 atoms; the film is strained by +3.1% and +3.1% in the plane and −3.2% along its normal", "values": {"work_of_separation_J_per_m2": 3.09, "shortest_distance_across_A": 2.22, "contact_potential_eV": 0.07}, "standard_errors": {}, "definitions": {"work_of_separation_J_per_m2": "The energy to part the interface into two relaxed slabs, with the film still strained.", "shortest_distance_across_A": "The shortest distance between an atom of the substrate and one of the film.", "contact_potential_eV": "The film's work function less the substrate's, on the bare faces that join."}, "search": ["the learned potential PET-MAD, with D3's dispersion, relaxed 32 placings, and has a work of separation of 3.10 J/m² for this one", "NiAl ends, before relaxing and in one cell of its face, in NiAl, NiAl at 2.0 Å", "CoSi₂ ends, before relaxing and in one cell of its face, in CoSi₂, CoSi₂ at 1.9 Å"], "other_endings": [], "bonding": "shortest distance across 2.22 Å (Si–Ni, the film's atom first); contacts within 1.17 times their covalent radii and 0.7 Å of both atoms' shortest: Si–Ni 8.7 per nm² at 2.22–2.64 Å, Co–Al 6.3 per nm² at 2.34–2.81 Å, Co–Ni 7.9 per nm² at 2.35–2.92 Å, Si–Al 6.3 per nm² at 2.43–2.71 Å", "structure": {"cell_A": [[-8.572, -4.041, 0.0], [5.714, -12.122, 0.0], [0.0, 0.0, 36.0]], "symbols": "Ni Al Ni Al Ni Al Ni Al Ni Al Ni Al Ni Al Ni Al Ni Al Ni Al Ni Al Ni Al Ni Al Ni Al Ni Al Ni Al Ni Al Ni Al Ni Al Ni Al Ni Al Ni Al Ni Al Ni Al Ni Al Ni Al Ni Al Ni Al Ni Al Ni Al Ni Al Ni Al Ni Al Ni Al Ni Al Ni Al Ni Al Ni Al Ni Al Ni Al Ni Al Ni Al Ni Al Ni Al Ni Al Ni Al Ni Al Ni Al Ni Al Ni Al Ni Al Ni Al Ni Al Ni Al Ni Al Ni Al Ni Al Ni Al Ni Al Ni Al Ni Al Ni Al Ni Al Ni Al Ni Al Ni Al Co Si Si Co Si Si Co Si Si Co Si Si Co Si Si Co Si Si Co Si Si Co Si Si Co Si Si Co Si Si Co Si Si Co Si Si Co Si Si Co Si Si Co Si Si Co Si Si Co Si Si Co Si Si Co Si Si Co Si Si Co Si Si Co Si Si Co Si Si Co Si Si Co Si Si Co Si Si Co Si Si Co Si Si Co Si Si Co Si Si Co Si Si Co Si Si Co Si Si Co Si Si Co Si Si Co Si Si Co Si Si Co Si Si Co Si Si Co Si Si Co Si Si Co Si Si", "substrate_atoms": 132, "positions_from_the_learned_potential_A": [[-5.71, -6.06, 6.64], [-4.29, -8.08, 6.51], [-5.72, -8.08, 8.62], [-4.29, -6.06, 8.57], [-5.71, -6.06, 10.59], [-4.29, -8.08, 10.6], [-5.72, -8.07, 12.63], [-4.29, -6.06, 12.61], [-5.73, -6.06, 14.61], [-4.31, -8.07, 14.64], [-5.8, -8.11, 16.72], [-4.27, -6.04, 16.58], [0.0, -14.14, 6.64], [-4.29, -4.04, 6.51], [-5.72, -4.04, 8.62], [1.43, -14.14, 8.57], [0.0, -14.14, 10.59], [-4.29, -4.04, 10.6], [-5.71, -4.05, 12.59], [-4.29, -2.02, 12.6], [0.0, -14.15, 14.6], [-4.29, -4.04, 14.62], [-5.87, -4.08, 16.45], [-4.28, -2.07, 16.62], [-2.86, -10.1, 6.64], [-1.43, -12.12, 6.51], [-2.86, -12.12, 8.62], [-1.43, -10.1, 8.57], [-2.86, -10.1, 10.59], [-1.43, -12.12, 10.6], [-2.85, -12.11, 12.62], [-1.43, -10.1, 12.6], [-2.85, -10.1, 14.62], [-1.41, -12.12, 14.65], [-2.8, -12.08, 16.71], [-1.33, -10.12, 16.57], [-2.86, -6.06, 6.64], [-1.43, -8.08, 6.51], [-2.86, -8.08, 8.62], [-1.43, -6.06, 8.57], [-2.86, -6.06, 10.59], [-1.43, -8.08, 10.6], [-2.87, -8.08, 12.6], [-1.43, -6.06, 12.61], [-2.85, -6.05, 14.64], [-1.43, -8.07, 14.59], [-2.83, -8.09, 16.58], [-1.47, -6.04, 16.64], [-2.86, -2.02, 6.64], [-1.43, -4.04, 6.51], [-2.86, -4.04, 8.62], [-1.43, -2.02, 8.57], [-2.86, -2.02, 10.59], [-1.43, -4.04, 10.6], [-2.86, -4.04, 12.62], [-1.44, -2.03, 12.6], [-2.87, -2.02, 14.61], [-1.44, -4.03, 14.64], [-2.84, -3.98, 16.69], [-1.49, -1.94, 16.7], [0.0, -10.1, 6.64], [1.43, -12.12, 6.51], [-0.0, -12.12, 8.62], [1.43, -10.1, 8.57], [0.0, -10.1, 10.59], [1.43, -12.12, 10.6], [0.0, -12.12, 12.62], [1.44, -10.1, 12.6], [0.01, -10.07, 14.59], [1.4, -12.12, 14.62], [0.01, -12.26, 16.78], [1.41, -10.05, 16.55], [0.0, -6.06, 6.64], [1.43, -8.08, 6.51], [-0.0, -8.08, 8.62], [1.43, -6.06, 8.57], [0.0, -6.06, 10.59], [1.43, -8.08, 10.6], [0.01, -8.07, 12.6], [1.44, -6.06, 12.61], [-0.0, -6.06, 14.62], [1.48, -8.08, 14.63], [0.01, -8.08, 16.56], [1.41, -6.16, 16.59], [0.0, -2.02, 6.64], [1.43, -4.04, 6.51], [-0.0, -4.04, 8.62], [-7.14, -6.06, 8.57], [0.0, -2.02, 10.59], [1.43, -4.04, 10.6], [-0.01, -4.05, 12.62], [-7.16, -6.07, 12.6], [-0.05, -2.02, 14.61], [1.42, -4.05, 14.64], [-0.06, -4.02, 16.67], [-7.19, -6.12, 16.55], [-2.86, -14.14, 6.64], [-7.14, -4.04, 6.51], [5.71, -12.12, 8.62], [-1.43, -14.14, 8.57], [-2.86, -14.14, 10.59], [-7.14, -4.04, 10.6], [5.71, -12.13, 12.57], [-1.42, -14.14, 12.59], [-2.83, -14.14, 14.57], [-7.18, -4.05, 14.54], [-8.55, -4.05, 16.64], [-1.43, -14.17, 16.63], [2.86, -10.1, 6.64], [4.29, -12.12, 6.51], [2.86, -12.12, 8.62], [4.28, -10.1, 8.57], [2.86, -10.1, 10.59], [4.29, -12.12, 10.6], [2.85, -12.12, 12.59], [4.29, -10.1, 12.59], [2.88, -10.1, 14.6], [4.3, -12.12, 14.57], [2.88, -11.99, 16.46], [4.35, -10.08, 16.54], [-5.71, -10.1, 6.64], [-4.29, -12.12, 6.51], [2.86, -8.08, 8.62], [-4.29, -10.1, 8.57], [-5.71, -10.1, 10.59], [-4.29, -12.12, 10.6], [2.87, -8.09, 12.62], [-4.29, -10.1, 12.61], [-5.7, -10.09, 14.65], [-4.27, -12.11, 14.64], [3.04, -8.07, 16.75], [-4.25, -9.98, 16.63], [-0.34, -6.51, 29.49], [-2.36, -7.59, 29.46], [-4.99, -6.1, 29.46], [-3.67, -6.85, 27.77], [-3.86, -4.52, 27.75], [-1.58, -5.81, 27.75], [-0.34, -6.52, 25.93], [-2.43, -7.55, 25.93], [-4.91, -6.15, 25.93], [-3.67, -6.85, 24.13], [-3.86, -4.52, 24.13], [-1.58, -5.81, 24.13], [-0.34, -6.54, 22.31], [-2.42, -7.56, 22.32], [-4.92, -6.13, 22.34], [-3.67, -6.84, 20.5], [-3.88, -4.51, 20.53], [-1.54, -5.84, 20.49], [-0.23, -6.49, 18.63], [-2.43, -7.51, 18.74], [-5.07, -6.14, 18.9], [2.52, -12.57, 29.49], [0.5, -13.65, 29.46], [-2.13, -12.16, 29.46], [-0.82, -12.91, 27.77], [-1.01, -10.58, 27.75], [1.28, -11.88, 27.75], [2.52, -12.58, 25.93], [0.42, -13.61, 25.93], [-2.05, -12.21, 25.93], [-0.81, -12.91, 24.13], [-1.0, -10.58, 24.13], [1.28, -11.87, 24.13], [2.53, -12.57, 22.32], [0.44, -13.61, 22.33], [-2.07, -12.21, 22.33], [-0.81, -12.9, 20.53], [-1.06, -10.54, 20.46], [1.32, -11.9, 20.5], [2.51, -12.68, 18.68], [0.4, -13.58, 18.82], [-1.95, -12.18, 18.76], [-2.24, -9.88, 29.49], [-4.26, -10.96, 29.46], [1.68, -5.43, 29.46], [-5.58, -10.22, 27.77], [-5.77, -7.89, 27.75], [-3.48, -9.18, 27.75], [-2.24, -9.88, 25.93], [-4.34, -10.92, 25.93], [1.76, -5.48, 25.93], [-5.57, -10.22, 24.13], [-5.76, -7.89, 24.13], [-3.48, -9.18, 24.13], [-2.24, -9.88, 22.31], [-4.32, -10.93, 22.34], [1.73, -5.47, 22.34], [-5.59, -10.21, 20.56], [-5.79, -7.87, 20.56], [-3.5, -9.17, 20.52], [-2.42, -9.86, 18.61], [-4.43, -11.03, 18.82], [1.84, -5.33, 18.83], [-5.1, -3.82, 29.49], [-7.12, -4.9, 29.46], [4.54, -11.49, 29.46], [-8.44, -4.16, 27.77], [-2.91, -13.95, 27.75], [-6.34, -3.12, 27.75], [-5.1, -3.82, 25.93], [-7.19, -4.86, 25.93], [4.61, -11.54, 25.93], [-8.43, -4.16, 24.13], [-2.91, -13.95, 24.13], [-6.34, -3.12, 24.13], [-5.12, -3.81, 22.33], [-7.21, -4.85, 22.31], [4.63, -11.54, 22.31], [-8.42, -4.14, 20.45], [-2.91, -13.95, 20.51], [-6.3, -3.14, 20.48], [-5.0, -3.81, 18.64], [-7.2, -4.7, 18.6], [4.64, -11.61, 18.64], [-4.15, -13.25, 29.49], [2.41, -10.28, 29.46], [-0.22, -8.8, 29.46], [1.09, -9.55, 27.77], [0.9, -7.21, 27.75], [3.19, -8.51, 27.75], [-4.15, -13.25, 25.93], [2.33, -10.24, 25.93], [-0.15, -8.85, 25.93], [1.09, -9.54, 24.13], [0.9, -7.21, 24.13], [3.18, -8.51, 24.13], [-4.16, -13.26, 22.32], [2.31, -10.25, 22.31], [-0.13, -8.86, 22.3], [1.08, -9.58, 20.43], [0.9, -7.22, 20.49], [3.18, -8.53, 20.53], [-4.1, -13.24, 18.73], [2.47, -10.31, 18.78], [-0.19, -8.85, 18.7], [-7.0, -7.18, 29.49], [-0.45, -4.22, 29.46], [-3.08, -2.74, 29.46], [-1.77, -3.48, 27.77], [-1.96, -1.15, 27.75], [0.33, -2.45, 27.75], [-7.01, -7.19, 25.93], [-0.53, -4.18, 25.93], [-3.0, -2.78, 25.93], [-1.76, -3.48, 24.13], [-1.95, -1.15, 24.13], [0.33, -2.45, 24.13], [-7.0, -7.18, 22.34], [-0.5, -4.2, 22.34], [-3.03, -2.77, 22.34], [-1.77, -3.5, 20.56], [-1.96, -1.15, 20.51], [0.32, -2.43, 20.53], [-7.09, -7.14, 18.73], [-0.58, -4.19, 18.82], [-2.97, -2.85, 18.81]], "relaxed_positions_A": [[-5.71, -6.06, 6.64], [-4.29, -8.08, 6.51], [-5.72, -8.08, 8.62], [-4.29, -6.06, 8.57], [-5.71, -6.06, 10.59], [-4.29, -8.08, 10.6], [-5.72, -8.06, 12.64], [-4.29, -6.05, 12.62], [-5.74, -6.05, 14.64], [-4.32, -8.05, 14.67], [-5.83, -8.12, 16.76], [-4.29, -6.02, 16.61], [0.0, -14.14, 6.64], [-4.29, -4.04, 6.51], [-5.72, -4.04, 8.62], [1.43, -14.14, 8.57], [0.0, -14.14, 10.59], [-4.29, -4.04, 10.6], [-5.71, -4.04, 12.59], [-4.29, -2.01, 12.62], [-0.02, -14.14, 14.62], [-4.29, -4.03, 14.63], [-5.87, -4.03, 16.48], [-4.28, -2.05, 16.64], [-2.86, -10.1, 6.64], [-1.43, -12.12, 6.51], [-2.86, -12.12, 8.62], [-1.43, -10.1, 8.57], [-2.86, -10.1, 10.59], [-1.43, -12.12, 10.6], [-2.85, -12.11, 12.63], [-1.43, -10.09, 12.62], [-2.85, -10.08, 14.64], [-1.41, -12.11, 14.68], [-2.8, -12.06, 16.76], [-1.34, -10.12, 16.59], [-2.86, -6.06, 6.64], [-1.43, -8.08, 6.51], [-2.86, -8.08, 8.62], [-1.43, -6.06, 8.57], [-2.86, -6.06, 10.59], [-1.43, -8.08, 10.6], [-2.87, -8.06, 12.61], [-1.43, -6.05, 12.62], [-2.85, -6.04, 14.68], [-1.43, -8.06, 14.6], [-2.82, -8.08, 16.62], [-1.47, -6.02, 16.69], [-2.86, -2.02, 6.64], [-1.43, -4.04, 6.51], [-2.86, -4.04, 8.62], [-1.43, -2.02, 8.57], [-2.86, -2.02, 10.59], [-1.43, -4.04, 10.6], [-2.86, -4.03, 12.62], [-1.44, -2.02, 12.61], [-2.87, -2.0, 14.63], [-1.45, -4.02, 14.66], [-2.86, -3.98, 16.69], [-1.49, -1.92, 16.74], [0.0, -10.1, 6.64], [1.43, -12.12, 6.51], [-0.0, -12.12, 8.62], [1.43, -10.1, 8.57], [0.0, -10.1, 10.59], [1.43, -12.12, 10.6], [-0.01, -12.12, 12.63], [1.43, -10.09, 12.61], [0.0, -10.05, 14.62], [1.39, -12.1, 14.64], [0.03, -12.23, 16.82], [1.41, -10.01, 16.58], [0.0, -6.06, 6.64], [1.43, -8.08, 6.51], [-0.0, -8.08, 8.62], [1.43, -6.06, 8.57], [0.0, -6.06, 10.59], [1.43, -8.08, 10.6], [0.01, -8.07, 12.6], [1.44, -6.05, 12.63], [-0.0, -6.06, 14.66], [1.48, -8.06, 14.65], [-0.01, -8.07, 16.59], [1.39, -6.15, 16.63], [0.0, -2.02, 6.64], [1.43, -4.04, 6.51], [-0.0, -4.04, 8.62], [-7.14, -6.06, 8.57], [0.0, -2.02, 10.59], [1.43, -4.04, 10.6], [-0.01, -4.04, 12.63], [-7.15, -6.07, 12.62], [-0.06, -2.0, 14.64], [1.41, -4.04, 14.66], [-0.09, -3.98, 16.69], [-7.19, -6.11, 16.58], [-2.86, -14.14, 6.64], [-7.14, -4.04, 6.51], [5.71, -12.12, 8.62], [-1.43, -14.14, 8.57], [-2.86, -14.14, 10.59], [-7.14, -4.04, 10.6], [5.7, -12.13, 12.59], [-1.43, -14.13, 12.6], [-2.82, -14.13, 14.61], [-7.18, -4.04, 14.56], [-8.55, -4.03, 16.68], [-1.44, -14.13, 16.66], [2.86, -10.1, 6.64], [4.29, -12.12, 6.51], [2.86, -12.12, 8.62], [4.28, -10.1, 8.57], [2.86, -10.1, 10.59], [4.29, -12.12, 10.6], [2.85, -12.12, 12.61], [4.29, -10.09, 12.61], [2.88, -10.09, 14.63], [4.29, -12.11, 14.61], [2.84, -11.98, 16.52], [4.34, -10.08, 16.57], [-5.71, -10.1, 6.64], [-4.29, -12.12, 6.51], [2.86, -8.08, 8.62], [-4.29, -10.1, 8.57], [-5.71, -10.1, 10.59], [-4.29, -12.12, 10.6], [2.87, -8.08, 12.63], [-4.29, -10.09, 12.63], [-5.7, -10.08, 14.69], [-4.26, -12.09, 14.66], [3.08, -8.04, 16.78], [-4.24, -9.96, 16.66], [-0.32, -6.53, 29.6], [-2.34, -7.61, 29.57], [-4.97, -6.13, 29.57], [-3.66, -6.87, 27.87], [-3.85, -4.54, 27.86], [-1.56, -5.84, 27.86], [-0.33, -6.54, 26.04], [-2.42, -7.57, 26.03], [-4.89, -6.17, 26.03], [-3.66, -6.87, 24.23], [-3.84, -4.54, 24.23], [-1.56, -5.84, 24.23], [-0.31, -6.56, 22.39], [-2.43, -7.57, 22.4], [-4.88, -6.16, 22.41], [-3.66, -6.86, 20.56], [-3.88, -4.52, 20.59], [-1.51, -5.87, 20.55], [-0.23, -6.52, 18.68], [-2.41, -7.54, 18.79], [-5.05, -6.17, 18.93], [2.53, -12.59, 29.6], [0.52, -13.67, 29.57], [-2.11, -12.19, 29.57], [-0.8, -12.94, 27.87], [-0.99, -10.6, 27.86], [1.3, -11.9, 27.86], [2.53, -12.6, 26.04], [0.44, -13.63, 26.03], [-2.04, -12.23, 26.03], [-0.8, -12.93, 24.23], [-0.99, -10.6, 24.23], [1.29, -11.9, 24.23], [2.54, -12.59, 22.41], [0.42, -13.62, 22.4], [-2.02, -12.24, 22.4], [-0.8, -12.92, 20.56], [-1.06, -10.56, 20.51], [1.36, -11.94, 20.56], [2.56, -12.75, 18.72], [0.42, -13.6, 18.85], [-1.99, -12.19, 18.82], [-2.23, -9.9, 29.6], [-4.25, -10.98, 29.57], [1.7, -5.45, 29.57], [-5.56, -10.24, 27.87], [-5.75, -7.91, 27.86], [-3.47, -9.2, 27.86], [-2.23, -9.91, 26.04], [-4.32, -10.94, 26.03], [1.77, -5.5, 26.03], [-5.56, -10.24, 24.23], [-5.75, -7.91, 24.23], [-3.47, -9.2, 24.23], [-2.22, -9.9, 22.39], [-4.34, -10.94, 22.41], [1.78, -5.5, 22.41], [-5.57, -10.24, 20.58], [-5.79, -7.88, 20.62], [-3.46, -9.2, 20.59], [-2.41, -9.88, 18.65], [-4.41, -11.09, 18.84], [1.82, -5.33, 18.87], [-5.09, -3.84, 29.6], [-7.1, -4.92, 29.57], [4.55, -11.51, 29.57], [-8.42, -4.18, 27.87], [-2.9, -13.97, 27.86], [-6.32, -3.14, 27.86], [-5.09, -3.84, 26.04], [-7.18, -4.88, 26.03], [4.63, -11.56, 26.03], [-8.42, -4.18, 24.23], [-2.89, -13.97, 24.23], [-6.32, -3.14, 24.23], [-5.1, -3.83, 22.41], [-7.21, -4.86, 22.39], [4.66, -11.57, 22.39], [-8.41, -4.16, 20.51], [-2.91, -13.96, 20.58], [-6.26, -3.17, 20.53], [-4.99, -3.84, 18.68], [-7.2, -4.72, 18.65], [4.65, -11.65, 18.69], [-4.13, -13.27, 29.6], [2.42, -10.31, 29.57], [-0.21, -8.82, 29.57], [1.1, -9.57, 27.87], [0.91, -7.23, 27.86], [3.2, -8.53, 27.86], [-4.13, -13.27, 26.04], [2.34, -10.27, 26.03], [-0.13, -8.87, 26.03], [1.11, -9.57, 24.23], [0.92, -7.24, 24.23], [3.2, -8.53, 24.23], [-4.14, -13.28, 22.42], [2.31, -10.26, 22.38], [-0.09, -8.89, 22.37], [1.1, -9.61, 20.47], [0.9, -7.25, 20.55], [3.21, -8.56, 20.6], [-4.09, -13.29, 18.78], [2.48, -10.38, 18.81], [-0.18, -8.86, 18.75], [-6.99, -7.21, 29.6], [-0.44, -4.24, 29.57], [-3.07, -2.76, 29.57], [-1.75, -3.51, 27.87], [-1.94, -1.17, 27.86], [0.34, -2.47, 27.86], [-6.99, -7.21, 26.04], [-0.51, -4.21, 26.03], [-2.99, -2.81, 26.03], [-1.75, -3.51, 24.23], [-1.94, -1.18, 24.23], [0.34, -2.47, 24.23], [-6.99, -7.2, 22.43], [-0.52, -4.22, 22.42], [-2.98, -2.8, 22.41], [-1.75, -3.53, 20.6], [-1.96, -1.18, 20.58], [0.35, -2.45, 20.6], [-7.08, -7.14, 18.78], [-0.53, -4.23, 18.86], [-2.94, -2.91, 18.82]], "largest_force_eV_per_A": 0.029}, "run_times": ["structure search with the learned potential PET-MAD and D3 (258 atoms): 348 s on 16 vCPUs (AMD EPYC).", "r²SCAN+rVV10 relaxation of a slab in our DFT code, 3 runs (126 to 258 atoms): 91 to 715 s each on 16 vCPUs (AMD EPYC, Intel Xeon).", "r²SCAN+rVV10 single point of a slab in our DFT code (258 atoms): 1,192 s on 60 vCPUs (Intel Xeon).", "r²SCAN+rVV10 single point of a slab in our DFT code, 2 runs (126 to 132 atoms): 98 to 239 s each on 16 vCPUs (AMD EPYC, Intel Xeon)."]}